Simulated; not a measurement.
{"material": "Nb on CdSe(10-10)", "family": "semiconductors under one contact", "design": {"semiconductor": "CdSe", "face": "(10-10)", "contact": "Nb"}, "name": "Nb on CdSe(10-10)", "semiconductor": "CdSe", "semiconductor_face": "(10-10)", "contact": "Nb", "contact_structure": "bcc", "contact_space_group": "Im-3m", "spin": "none, so any magnetic order is left out", "terminating_element": null, "segregated_element": null, "method": "Periodic cells of alternating semiconductor and contact, each with two interfaces and its own orientation of the contact, which takes the strain. The learned potential PET-MAD chose each cell's endings and arrangement. Our DFT code then relaxed all but the semiconductor's middle in r²SCAN (PAW, 480 eV). A barrier joins r²SCAN's Fermi level to the bulk's HSE06 band edges through the electrostatic potential in that middle, with spin–orbit coupling in the valence edge. It and the interface energy are means of the cell's two interfaces. The interface energy is against the bulk semiconductor and the strained contact, whose strain energy is the learned potential's, at the chemical potentials given, which are in the middle of any range that is left free, and against the pure element for any added atoms. That with no reservoir has each cell at the potentials that favour it least, of those that the two crystals allow. A relaxation has settled once its forces are under 0.12 eV/Å and the next step promises under 0.03 eV, or once they are under 0.35 eV/Å and two steps have gained under 0.03 eV.", "check_against_measurements": {"summary": "The calculated electron barriers were compared with 84 published values, for cleanly laid metals and a few silicides on 16 semiconductors, and their difference between two semiconductors under one contact was 0.42 eV off (root mean square), or 0.38 eV without two partly finished cases. Diamond, SiC, GaN and ZnO were then set aside, as their barriers had been 0.6 to 1.2 eV off in separate checks of changing the contact, and on the other eleven it was 0.30 eV off, against 0.58 eV for predicting none, with barriers that were 0.16 eV too low on average, and nearly 0.4 eV on ZnS, ZnTe and CdTe. The difference between two contacts on one III–V crystal was worse than predicting none, and so was that between two nitrides or other such compounds on Si or Ge. On Ge, counting a later comparison, six of the seven contacts that were calculated under 0.35 eV measure 0.49 to 0.60. The ordered alloys, InAs, GaSb, AlSb, AlP, BP, BAs, BeTe, CdSe, the polar faces of CdS, compound contacts on any of these but Si and Ge, hole barriers, interface energies and the effect of changing the face are unchecked.", "properties": {"electron barrier": {"bar": "missed, with an error in a change of 0.42 eV, against a bar of 0.40 and 1.50 for predicting no change, once two partly finished cases are counted", "least_change_taken_as_resolved": "0.45 eV"}}, "failed": {"a barrier's change between two contacts on one III–V crystal": "an error in a change of 0.22 eV, against a bar of 0.40 and 0.17 for predicting no change", "a barrier's change between two nitrides or other such compounds on Si or Ge": "an error in a change of 0.36 eV, against a bar of 0.40 and 0.26 for predicting no change"}}, "notes": ["every interface is clean and at 0 K; the search lets the outer 3 to 4 Å of each crystal mix, which for a reactive metal can take up most or all of the contact, as that may be only 11 Å thick", "the search is short and can miss the lowest arrangement, and the barriers have no image lowering or band bending", "the k-mesh is shifted to leave out the zone's centre, so states at a band's very edge aren't sampled; a negative barrier means that the Fermi level lies in the band, and its size is rough", "VASP supplied the band edges' small steps from the k-mesh to the true extrema, and the spin–orbit shift"], "caution": "Some of these results are doubtful; see the notes after them.", "electron_barrier_eV": -0.36, "hole_barrier_eV": 1.78, "hse06_band_gap_eV": 1.41, "interface_energy_J_per_m2": 0.05, "interface_energy_with_no_reservoir_J_per_m2": 0.55, "values_are": "means over the cells", "cells_without_a_result": 0, "barrier_standard_error_eV": 0.08, "barrier_standard_error_is": "from the 0.14 eV by which such a contact's cells usually scatter", "chemical_potentials_against_the_elements_eV": {"Cd": -0.76, "Se": -0.76, "Nb": 0.0}, "cells": [{"contact_face": "(110)", "contact_strains_percent": [2.6, -2.6], "area_angstrom2": 61.6, "formula": "Cd23Nb49Se29", "electron_barrier_eV": -0.4, "hole_barrier_eV": 1.81, "interface_energy_J_per_m2": -0.12, "depth_of_the_deepest_atom_whose_bonding_differs_from_the_bulks_angstrom": 3.6, "k_mesh": [4, 4, 1], "largest_force_eV_per_angstrom": 0.084, "relaxation_settled": true, "thickest_mixed_layer_angstrom": 0.2, "contact_atoms": 49, "contact_atoms_over_3.6_angstrom_from_the_semiconductors": 32, "structure_from_the_learned_potential": {"lattice_angstrom": [[0.0, 7.089, 0.0], [-8.692, 0.0, 0.0], [-0.722, -2.283, 37.697]], "species": ["Nb", "Nb", "Nb", "Nb", "Nb", "Nb", "Nb", "Nb", "Nb", "Nb", "Nb", "Nb", "Nb", "Nb", "Nb", "Nb", "Se", "Se", "Se", "Se", "Se", "Cd", "Cd", "Cd", "Cd", "Se", "Se", "Cd", "Se", "Cd", "Se", "Cd", "Se", "Cd", "Se", "Cd", "Se", "Cd", "Se", "Cd", "Se", "Cd", "Se", "Cd", "Se", "Cd", "Se", "Cd", "Se", "Cd", "Se", "Cd", "Se", "Cd", "Se", "Cd", "Se", "Cd", "Se", "Se", "Se", "Cd", "Cd", "Cd", "Nb", "Se", "Se", "Se", "Se", "Nb", "Nb", "Nb", "Nb", "Nb", "Nb", "Nb", "Nb", "Nb", "Nb", "Nb", "Nb", "Nb", "Nb", "Nb", "Nb", "Nb", "Nb", "Nb", "Nb", "Nb", "Nb", "Nb", "Nb", "Nb", "Nb", "Nb", "Nb", "Nb", "Nb", "Nb", "Nb"], "cartesian_positions_angstrom": [[-3.734, 4.779, -15.451], [-7.053, 3.881, -15.437], [-0.484, 5.704, -15.369], [-4.83, 2.08, -15.369], [-5.912, 6.591, -15.358], [-1.569, 2.979, -15.345], [-2.653, 0.361, -15.294], [-8.1, 1.239, -15.287], [-5.384, 4.27, -13.294], [-2.084, 5.177, -13.108], [-3.21, 2.571, -13.007], [-7.444, 6.114, -12.985], [-8.644, 3.506, -12.978], [-6.525, 1.709, -12.911], [-4.248, -0.088, -12.849], [-1.031, 0.787, -12.772], [-3.882, 4.705, -11.273], [-0.479, 5.714, -11.127], [-6.034, 0.016, -10.978], [-2.889, 0.988, -10.855], [-8.36, 1.948, -10.814], [-6.616, 4.094, -10.679], [-1.784, 3.396, -10.198], [-2.209, 0.006, -8.287], [-6.504, -0.02, -8.201], [-6.516, 4.393, -8.115], [-2.153, 4.456, -7.894], [-8.63, 3.468, -6.816], [-8.709, 0.832, -7.004], [-4.375, 3.484, -6.841], [-4.35, 0.85, -6.946], [-4.346, 7.088, -4.391], [-4.346, 4.424, -4.391], [-8.692, 7.088, -4.391], [-8.692, 4.424, -4.391], [-6.519, 3.544, -3.136], [-6.519, 0.879, -3.136], [-2.173, 3.544, -3.136], [-2.173, 0.879, -3.136], [-2.173, 7.088, -0.627], [-2.173, 4.424, -0.627], [-6.519, 7.088, -0.627], [-6.519, 4.424, -0.627], [-4.346, 3.544, 0.627], [-4.346, 0.879, 0.627], [-8.692, 3.544, 0.627], [-8.692, 0.879, 0.627], [-8.692, 7.088, 3.136], [-8.692, 4.424, 3.136], [-4.346, 7.088, 3.136], [-4.346, 4.424, 3.136], [-2.173, 3.544, 4.391], [-2.173, 0.879, 4.391], [-6.519, 3.544, 4.391], [-6.519, 0.879, 4.391], [-6.581, 7.014, 6.793], [-6.564, 4.378, 6.941], [-2.207, 7.05, 6.866], [-2.166, 4.387, 6.996], [-4.436, 0.861, 8.08], [-8.684, 0.766, 8.117], [-8.695, 3.406, 8.176], [-4.381, 3.534, 8.129], [-7.457, 0.248, 10.423], [-4.029, 0.286, 10.637], [-5.249, 5.045, 10.711], [-1.852, 6.062, 10.823], [-2.85, 2.566, 10.868], [-8.209, 3.419, 10.921], [-3.467, 5.11, 12.73], [-5.632, 6.934, 12.777], [-6.672, 4.263, 12.8], [-0.169, 6.014, 12.824], [-1.286, 3.376, 12.806], [-2.349, 0.713, 12.853], [-4.576, 2.447, 12.868], [-7.811, 1.634, 12.944], [-1.788, 5.578, 15.162], [-7.21, 6.466, 15.173], [-2.916, 2.938, 15.187], [-5.043, 4.702, 15.192], [-3.967, 0.255, 15.198], [-0.737, 1.152, 15.2], [-8.33, 3.829, 15.206], [-6.158, 2.055, 15.23], [-4.502, 2.489, 17.575], [-5.583, 6.912, 17.567], [-6.681, 4.273, 17.579], [-7.76, 1.602, 17.573], [-0.154, 6.028, 17.581], [-1.25, 3.381, 17.581], [-2.316, 0.708, 17.574], [-3.413, 5.149, 17.572], [-6.112, 2.046, 19.924], [-7.199, 6.471, 19.961], [-8.298, 3.836, 19.959], [-0.68, 1.155, 19.964], [-1.768, 5.597, 19.979], [-2.86, 2.945, 19.953], [-3.93, 0.258, 19.952], [-5.035, 4.715, 19.961]]}, "structure_relaxed_in_r2scan": {"lattice_angstrom": [[0.0, 7.089, 0.0], [-8.692, 0.0, 0.0], [-0.741, -2.325, 37.572]], "species": ["Nb", "Nb", "Nb", "Nb", "Nb", "Nb", "Nb", "Nb", "Nb", "Nb", "Nb", "Nb", "Nb", "Nb", "Nb", "Nb", "Se", "Se", "Se", "Se", "Se", "Cd", "Cd", "Cd", "Cd", "Se", "Se", "Cd", "Se", "Cd", "Se", "Cd", "Se", "Cd", "Se", "Cd", "Se", "Cd", "Se", "Cd", "Se", "Cd", "Se", "Cd", "Se", "Cd", "Se", "Cd", "Se", "Cd", "Se", "Cd", "Se", "Cd", "Se", "Cd", "Se", "Cd", "Se", "Se", "Se", "Cd", "Cd", "Cd", "Nb", "Se", "Se", "Se", "Se", "Nb", "Nb", "Nb", "Nb", "Nb", "Nb", "Nb", "Nb", "Nb", "Nb", "Nb", "Nb", "Nb", "Nb", "Nb", "Nb", "Nb", "Nb", "Nb", "Nb", "Nb", "Nb", "Nb", "Nb", "Nb", "Nb", "Nb", "Nb", "Nb", "Nb", "Nb", "Nb"], "cartesian_positions_angstrom": [[-3.753, 4.783, -15.413], [-7.054, 3.897, -15.408], [-0.506, 5.697, -15.352], [-4.84, 2.122, -15.383], [-5.911, 6.593, -15.355], [-1.587, 2.988, -15.334], [-2.652, 0.344, -15.324], [-8.101, 1.254, -15.309], [-5.432, 4.287, -13.216], [-2.112, 5.198, -13.071], [-3.224, 2.617, -12.984], [-7.454, 6.132, -12.971], [-8.649, 3.535, -12.94], [-6.509, 1.741, -12.948], [-4.252, -0.057, -12.887], [-1.05, 0.797, -12.842], [-3.909, 4.748, -11.219], [-0.468, 5.736, -11.095], [-6.037, 0.03, -10.991], [-2.89, 0.991, -10.877], [-8.378, 1.928, -10.848], [-6.647, 4.03, -10.634], [-1.792, 3.422, -10.242], [-2.192, -0.005, -8.362], [-6.496, -0.018, -8.234], [-6.507, 4.399, -8.06], [-2.135, 4.452, -7.878], [-8.631, 3.445, -6.834], [-8.705, 0.807, -6.995], [-4.348, 3.467, -6.864], [-4.33, 0.829, -6.949], [-4.346, 7.088, -4.391], [-4.346, 4.424, -4.391], [-8.692, 7.088, -4.391], [-8.692, 4.424, -4.391], [-6.519, 3.544, -3.136], [-6.519, 0.879, -3.136], [-2.173, 3.544, -3.136], [-2.173, 0.879, -3.136], [-2.173, 7.088, -0.627], [-2.173, 4.424, -0.627], [-6.519, 7.088, -0.627], [-6.519, 4.424, -0.627], [-4.346, 3.544, 0.627], [-4.346, 0.879, 0.627], [-8.692, 3.544, 0.627], [-8.692, 0.879, 0.627], [-8.692, 7.088, 3.136], [-8.692, 4.424, 3.136], [-4.346, 7.088, 3.136], [-4.346, 4.424, 3.136], [-2.173, 3.544, 4.391], [-2.173, 0.879, 4.391], [-6.519, 3.544, 4.391], [-6.519, 0.879, 4.391], [-6.484, 7.022, 6.824], [-6.507, 4.381, 6.925], [-2.185, 7.058, 6.918], [-2.165, 4.392, 6.972], [-4.383, 0.915, 8.111], [-8.628, 0.782, 8.062], [-8.673, 3.432, 8.152], [-4.347, 3.596, 8.295], [-7.418, 0.228, 10.379], [-4.061, 0.345, 10.718], [-5.248, 5.104, 10.683], [-1.828, 6.185, 10.828], [-2.919, 2.682, 10.948], [-8.244, 3.428, 10.874], [-3.443, 5.076, 12.711], [-5.659, 6.924, 12.817], [-6.672, 4.24, 12.777], [-0.151, 6.002, 12.818], [-1.242, 3.342, 12.866], [-2.35, 0.731, 12.887], [-4.633, 2.424, 12.939], [-7.797, 1.624, 12.836], [-1.786, 5.548, 15.168], [-7.217, 6.443, 15.15], [-2.912, 2.93, 15.222], [-5.036, 4.665, 15.178], [-3.982, 0.241, 15.221], [-0.746, 1.127, 15.187], [-8.33, 3.803, 15.203], [-6.197, 2.042, 15.216], [-4.53, 2.461, 17.559], [-5.605, 6.882, 17.507], [-6.7, 4.254, 17.529], [-7.781, 1.591, 17.525], [-0.165, 6.022, 17.53], [-1.268, 3.338, 17.548], [-2.351, 0.678, 17.549], [-3.416, 5.116, 17.527], [-6.163, 2.025, 19.869], [-7.226, 6.444, 19.881], [-8.32, 3.819, 19.886], [-0.718, 1.139, 19.902], [-1.772, 5.568, 19.903], [-2.888, 2.912, 19.888], [-3.959, 0.225, 19.87], [-5.047, 4.691, 19.886]]}}, {"contact_face": "(110)", "contact_strains_percent": [3.5, -3.5], "area_angstrom2": 92.4, "formula": "Cd35Nb70Se43", "electron_barrier_eV": -0.25, "hole_barrier_eV": 1.66, "interface_energy_J_per_m2": 0.1, "rough_electron_barriers_at_the_semiconductors_upper_and_lower_faces_from_the_field_in_its_middle_eV": [-0.11, -0.38], "depth_of_the_deepest_atom_whose_bonding_differs_from_the_bulks_angstrom": 3.7, "k_mesh": [4, 2, 1], "largest_force_eV_per_angstrom": 0.097, "relaxation_settled": true, "thickest_mixed_layer_angstrom": 0.6, "contact_atoms": 70, "contact_atoms_over_3.6_angstrom_from_the_semiconductors": 40, "structure_from_the_learned_potential": {"lattice_angstrom": [[4.346, 7.089, 0.0], [-8.692, 7.089, 0.0], [-2.462, -2.734, 37.527]], "species": ["Nb", "Nb", "Nb", "Nb", "Nb", "Nb", "Nb", "Nb", "Nb", "Nb", "Nb", "Nb", "Se", "Se", "Nb", "Nb", "Nb", "Nb", "Nb", "Nb", "Nb", "Nb", "Nb", "Nb", "Se", "Se", "Se", "Se", "Se", "Cd", "Cd", "Cd", "Cd", "Cd", "Cd", "Se", "Se", "Se", "Cd", "Se", "Cd", "Se", "Cd", "Se", "Cd", "Se", "Cd", "Se", "Cd", "Se", "Cd", "Se", "Cd", "Se", "Cd", "Se", "Cd", "Se", "Cd", "Se", "Cd", "Se", "Cd", "Se", "Cd", "Se", "Cd", "Se", "Cd", "Se", "Cd", "Se", "Cd", "Se", "Cd", "Se", "Cd", "Se", "Cd", "Se", "Cd", "Se", "Cd", "Se", "Cd", "Se", "Cd", "Se", "Cd", "Se", "Se", "Cd", "Cd", "Cd", "Se", "Se", "Se", "Se", "Se", "Se", "Nb", "Nb", "Nb", "Nb", "Nb", "Nb", "Nb", "Nb", "Nb", "Nb", "Nb", "Nb", "Nb", "Nb", "Nb", "Nb", "Nb", "Nb", "Nb", "Nb", "Nb", "Nb", "Nb", "Nb", "Nb", "Nb", "Nb", "Nb", "Nb", "Nb", "Nb", "Nb", "Nb", "Nb", "Nb", "Nb", "Nb", "Nb", "Nb", "Nb", "Nb", "Nb", "Nb", "Nb", "Nb", "Nb", "Nb", "Nb"], "cartesian_positions_angstrom": [[-3.901, 8.802, -15.312], [-0.93, 3.029, -15.343], [-8.142, 6.957, -15.288], [-6.773, 9.394, -15.266], [-0.777, 8.21, -15.224], [-2.374, 11.087, -15.243], [-5.339, 6.38, -15.227], [-3.812, 3.52, -15.228], [-5.259, 11.697, -15.208], [0.584, 5.335, -15.149], [2.057, 7.664, -15.182], [-2.376, 5.972, -15.079], [-0.208, 1.554, -13.345], [-3.656, 7.369, -13.137], [-1.645, 4.351, -13.015], [-1.714, 9.35, -12.998], [-6.258, 7.753, -12.9], [2.936, 6.225, -12.912], [-4.573, 4.846, -12.838], [-4.633, 10.058, -12.857], [-3.052, 12.281, -12.841], [1.324, 3.746, -12.815], [0.098, 6.71, -12.62], [1.3, 9.151, -12.836], [-0.159, 4.735, -10.929], [-5.831, 6.119, -10.885], [-6.402, 9.315, -10.875], [-1.215, 8.124, -10.712], [2.102, 7.573, -10.831], [-2.624, 10.514, -10.48], [-5.313, 11.827, -10.499], [-2.959, 3.918, -10.456], [-2.182, 7.072, -8.346], [2.178, 7.22, -8.063], [-6.527, 6.823, -8.134], [-2.269, 11.261, -8.002], [2.288, 4.583, -8.082], [-2.286, 4.423, -8.008], [-0.052, 10.521, -6.787], [-0.062, 7.903, -6.917], [-4.473, 10.476, -6.776], [-4.372, 7.85, -7.014], [0.057, 3.615, -6.952], [0.094, 0.938, -6.981], [0.0, 7.088, -4.391], [0.0, 4.424, -4.391], [-4.346, 7.088, -4.391], [-4.346, 4.424, -4.391], [-4.346, 14.177, -4.391], [-4.346, 11.513, -4.391], [-2.173, 3.544, -3.136], [2.173, 7.968, -3.136], [-2.173, 10.633, -3.136], [-2.173, 7.968, -3.136], [-6.519, 10.633, -3.136], [-6.519, 7.968, -3.136], [2.173, 7.088, -0.627], [2.173, 4.424, -0.627], [-2.173, 7.088, -0.627], [-2.173, 4.424, -0.627], [-6.519, 7.088, -0.627], [-2.173, 11.513, -0.627], [0.0, 3.544, 0.627], [0.0, 0.879, 0.627], [0.0, 10.633, 0.627], [0.0, 7.968, 0.627], [-4.346, 10.633, 0.627], [-4.346, 7.968, 0.627], [-4.346, 14.177, 3.136], [-4.346, 11.513, 3.136], [0.0, 7.088, 3.136], [0.0, 4.424, 3.136], [-4.346, 7.088, 3.136], [-4.346, 4.424, 3.136], [-6.519, 10.633, 4.391], [-6.519, 7.968, 4.391], [-2.173, 3.544, 4.391], [2.173, 7.968, 4.391], [-2.173, 10.633, 4.391], [-2.173, 7.968, 4.391], [-6.574, 7.093, 6.881], [-2.177, 11.498, 6.94], [2.248, 7.072, 6.871], [2.148, 4.387, 6.944], [-2.163, 7.001, 6.806], [-2.166, 4.343, 7.009], [0.039, 3.225, 8.03], [-4.3, 8.002, 8.002], [-0.046, 10.523, 8.135], [-0.024, 7.869, 8.099], [0.001, 0.671, 8.206], [-4.357, 10.703, 8.218], [-3.644, 7.063, 10.324], [-0.334, 6.935, 10.504], [-4.738, 4.672, 10.73], [-4.564, 12.007, 10.827], [0.431, 3.848, 10.87], [-6.531, 7.919, 10.873], [-2.433, 9.423, 10.964], [2.379, 8.066, 10.996], [-6.283, 6.058, 12.632], [3.866, 6.75, 12.703], [2.381, 4.398, 12.783], [0.962, 2.043, 12.768], [-1.923, 2.697, 12.883], [-0.519, 10.194, 12.85], [-3.441, 10.828, 12.845], [-3.371, 5.488, 12.895], [-4.832, 8.457, 12.864], [-1.953, 7.808, 12.906], [-0.522, 5.058, 12.904], [0.954, 7.354, 13.11], [-7.007, 7.586, 15.091], [-5.58, 4.631, 15.133], [-4.109, 12.349, 15.12], [-1.18, 1.141, 15.157], [-5.576, 9.96, 15.14], [-4.15, 6.99, 15.176], [0.24, 3.486, 15.198], [-2.681, 9.353, 15.226], [1.717, 5.824, 15.222], [-2.665, 4.061, 15.269], [0.226, 8.811, 15.287], [-1.23, 6.422, 15.333], [-1.921, 2.584, 17.592], [-0.481, 4.936, 17.615], [-3.402, 5.531, 17.59], [-6.294, 6.102, 17.517], [0.977, 7.308, 17.58], [-1.962, 7.902, 17.61], [-4.858, 8.475, 17.528], [0.96, 1.978, 17.535], [-0.498, 10.269, 17.589], [-3.39, 10.851, 17.548], [2.418, 4.348, 17.514], [3.877, 6.711, 17.516], [-2.636, 4.066, 20.017], [-1.193, 6.426, 19.963], [-4.126, 6.993, 19.926], [-7.04, 7.584, 19.87], [0.224, 8.841, 19.908], [-2.666, 9.368, 19.953], [-5.55, 9.902, 19.871], [0.259, 3.459, 19.953], [-5.547, 4.624, 19.999], [-4.128, 12.294, 19.924], [1.689, 5.833, 19.902], [-1.215, 1.11, 19.934]]}, "structure_relaxed_in_r2scan": {"lattice_angstrom": [[4.346, 7.089, 0.0], [-8.692, 7.089, 0.0], [-2.443, -2.463, 37.443]], "species": ["Nb", "Nb", "Nb", "Nb", "Nb", "Nb", "Nb", "Nb", "Nb", "Nb", "Nb", "Nb", "Se", "Se", "Nb", "Nb", "Nb", "Nb", "Nb", "Nb", "Nb", "Nb", "Nb", "Nb", "Se", "Se", "Se", "Se", "Se", "Cd", "Cd", "Cd", "Cd", "Cd", "Cd", "Se", "Se", "Se", "Cd", "Se", "Cd", "Se", "Cd", "Se", "Cd", "Se", "Cd", "Se", "Cd", "Se", "Cd", "Se", "Cd", "Se", "Cd", "Se", "Cd", "Se", "Cd", "Se", "Cd", "Se", "Cd", "Se", "Cd", "Se", "Cd", "Se", "Cd", "Se", "Cd", "Se", "Cd", "Se", "Cd", "Se", "Cd", "Se", "Cd", "Se", "Cd", "Se", "Cd", "Se", "Cd", "Se", "Cd", "Se", "Cd", "Se", "Se", "Cd", "Cd", "Cd", "Se", "Se", "Se", "Se", "Se", "Se", "Nb", "Nb", "Nb", "Nb", "Nb", "Nb", "Nb", "Nb", "Nb", "Nb", "Nb", "Nb", "Nb", "Nb", "Nb", "Nb", "Nb", "Nb", "Nb", "Nb", "Nb", "Nb", "Nb", "Nb", "Nb", "Nb", "Nb", "Nb", "Nb", "Nb", "Nb", "Nb", "Nb", "Nb", "Nb", "Nb", "Nb", "Nb", "Nb", "Nb", "Nb", "Nb", "Nb", "Nb", "Nb", "Nb", "Nb", "Nb"], "cartesian_positions_angstrom": [[-3.789, 8.712, -15.245], [-0.868, 2.72, -15.125], [-8.057, 6.839, -15.323], [-6.626, 9.263, -15.216], [-0.929, 8.06, -15.143], [-2.367, 11.045, -15.195], [-5.202, 6.254, -15.27], [-3.826, 3.314, -15.235], [-5.233, 11.645, -15.246], [0.559, 5.114, -15.141], [1.921, 7.484, -15.211], [-2.328, 5.626, -15.358], [0.37, 1.148, -13.139], [-2.998, 7.017, -13.286], [-1.727, 4.382, -12.978], [-1.692, 9.489, -12.846], [-5.71, 7.81, -12.928], [2.807, 6.219, -13.04], [-4.591, 4.795, -12.86], [-4.515, 10.391, -12.854], [-3.007, 12.606, -12.822], [1.293, 3.701, -12.798], [-0.103, 6.658, -12.646], [1.183, 9.158, -12.892], [-0.227, 4.623, -10.918], [-5.575, 6.209, -10.851], [-6.083, 9.429, -10.913], [-1.312, 8.219, -10.565], [1.96, 7.595, -10.944], [-2.665, 10.728, -10.448], [-5.272, 12.083, -10.501], [-3.128, 3.831, -10.446], [-2.271, 7.083, -8.349], [2.133, 7.278, -8.083], [-6.503, 6.934, -8.204], [-2.319, 11.39, -7.935], [2.197, 4.643, -8.1], [-2.365, 4.425, -8.01], [-0.125, 10.516, -6.796], [-0.115, 7.901, -6.902], [-4.552, 10.556, -6.822], [-4.397, 7.923, -6.96], [-0.011, 3.645, -6.981], [0.071, 0.969, -6.998], [0.0, 7.088, -4.391], [0.0, 4.424, -4.391], [-4.346, 7.088, -4.391], [-4.346, 4.424, -4.391], [-4.346, 14.177, -4.391], [-4.346, 11.513, -4.391], [-2.173, 3.544, -3.136], [2.173, 7.968, -3.136], [-2.173, 10.633, -3.136], [-2.173, 7.968, -3.136], [-6.519, 10.633, -3.136], [-6.519, 7.968, -3.136], [2.173, 7.088, -0.627], [2.173, 4.424, -0.627], [-2.173, 7.088, -0.627], [-2.173, 4.424, -0.627], [-6.519, 7.088, -0.627], [-2.173, 11.513, -0.627], [0.0, 3.544, 0.627], [0.0, 0.879, 0.627], [0.0, 10.633, 0.627], [0.0, 7.968, 0.627], [-4.346, 10.633, 0.627], [-4.346, 7.968, 0.627], [-4.346, 14.177, 3.136], [-4.346, 11.513, 3.136], [0.0, 7.088, 3.136], [0.0, 4.424, 3.136], [-4.346, 7.088, 3.136], [-4.346, 4.424, 3.136], [-6.519, 10.633, 4.391], [-6.519, 7.968, 4.391], [-2.173, 3.544, 4.391], [2.173, 7.968, 4.391], [-2.173, 10.633, 4.391], [-2.173, 7.968, 4.391], [-6.591, 7.076, 6.896], [-2.217, 11.486, 6.939], [2.209, 7.056, 6.885], [2.126, 4.38, 6.938], [-2.228, 7.027, 6.832], [-2.201, 4.358, 6.993], [0.002, 3.239, 8.031], [-4.356, 8.004, 8.031], [-0.075, 10.541, 8.153], [-0.061, 7.885, 8.065], [-0.027, 0.678, 8.178], [-4.391, 10.696, 8.283], [-3.66, 7.062, 10.384], [-0.411, 6.946, 10.485], [-4.717, 4.651, 10.737], [-4.704, 11.928, 10.818], [0.279, 3.71, 10.911], [-6.684, 7.772, 10.95], [-2.461, 9.461, 10.979], [2.36, 7.974, 10.976], [-6.192, 6.009, 12.734], [3.934, 6.758, 12.718], [2.324, 4.415, 12.796], [0.99, 2.041, 12.854], [-1.837, 2.667, 12.834], [-0.442, 10.143, 12.838], [-3.433, 10.886, 12.852], [-3.31, 5.469, 12.893], [-4.832, 8.484, 12.882], [-1.962, 7.83, 12.911], [-0.526, 5.077, 12.902], [0.916, 7.381, 13.046], [-6.977, 7.586, 15.163], [-5.545, 4.631, 15.141], [-4.098, 12.36, 15.136], [-1.17, 1.123, 15.172], [-5.556, 9.985, 15.153], [-4.11, 7.015, 15.194], [0.253, 3.493, 15.224], [-2.668, 9.39, 15.215], [1.715, 5.834, 15.222], [-2.628, 4.058, 15.219], [0.23, 8.8, 15.252], [-1.215, 6.438, 15.304], [-1.898, 2.595, 17.524], [-0.476, 4.954, 17.591], [-3.389, 5.553, 17.524], [-6.265, 6.124, 17.489], [0.993, 7.306, 17.546], [-1.963, 7.907, 17.58], [-4.849, 8.501, 17.526], [0.975, 1.997, 17.516], [-0.467, 10.275, 17.494], [-3.362, 10.866, 17.481], [2.445, 4.367, 17.503], [3.922, 6.726, 17.482], [-2.633, 4.085, 19.919], [-1.17, 6.44, 19.96], [-4.099, 7.034, 19.92], [-6.999, 7.658, 19.852], [0.293, 8.772, 19.839], [-2.635, 9.384, 19.87], [-5.52, 9.991, 19.822], [0.25, 3.476, 19.909], [-5.485, 4.682, 19.871], [-4.04, 12.366, 19.872], [1.74, 5.857, 19.92], [-1.185, 1.123, 19.904]]}}, {"contact_face": "(110)", "contact_strains_percent": [4.1, -4.0], "area_angstrom2": 92.4, "formula": "Cd36Nb72Se42", "electron_barrier_eV": -0.44, "hole_barrier_eV": 1.85, "interface_energy_J_per_m2": 0.16, "depth_of_the_deepest_atom_whose_bonding_differs_from_the_bulks_angstrom": 3.5, "k_mesh": [4, 2, 1], "largest_force_eV_per_angstrom": 0.118, "relaxation_settled": true, "thickest_mixed_layer_angstrom": 0.0, "contact_atoms": 72, "contact_atoms_over_3.6_angstrom_from_the_semiconductors": 48, "structure_from_the_learned_potential": {"lattice_angstrom": [[4.346, 7.089, 0.0], [-8.692, 7.089, 0.0], [1.69, -3.25, 37.539]], "species": ["Nb", "Nb", "Nb", "Nb", "Nb", "Nb", "Nb", "Nb", "Nb", "Nb", "Nb", "Nb", "Nb", "Nb", "Nb", "Nb", "Nb", "Nb", "Nb", "Nb", "Nb", "Nb", "Nb", "Nb", "Se", "Se", "Se", "Se", "Se", "Se", "Cd", "Cd", "Cd", "Cd", "Cd", "Se", "Cd", "Se", "Se", "Cd", "Se", "Cd", "Se", "Cd", "Se", "Cd", "Se", "Cd", "Se", "Cd", "Se", "Cd", "Se", "Cd", "Se", "Cd", "Se", "Cd", "Se", "Cd", "Se", "Cd", "Se", "Cd", "Se", "Cd", "Se", "Cd", "Se", "Cd", "Se", "Cd", "Se", "Cd", "Se", "Cd", "Se", "Cd", "Se", "Cd", "Se", "Cd", "Se", "Cd", "Se", "Cd", "Se", "Se", "Se", "Se", "Cd", "Cd", "Cd", "Cd", "Cd", "Cd", "Se", "Se", "Se", "Se", "Se", "Se", "Nb", "Nb", "Nb", "Nb", "Nb", "Nb", "Nb", "Nb", "Nb", "Nb", "Nb", "Nb", "Nb", "Nb", "Nb", "Nb", "Nb", "Nb", "Nb", "Nb", "Nb", "Nb", "Nb", "Nb", "Nb", "Nb", "Nb", "Nb", "Nb", "Nb", "Nb", "Nb", "Nb", "Nb", "Nb", "Nb", "Nb", "Nb", "Nb", "Nb", "Nb", "Nb", "Nb", "Nb", "Nb", "Nb", "Nb", "Nb"], "cartesian_positions_angstrom": [[1.134, 4.202, -15.348], [-0.965, 11.23, -15.295], [-4.304, 11.274, -15.287], [-0.314, 1.796, -15.267], [-5.705, 8.874, -15.255], [-7.166, 6.55, -15.265], [-0.694, 6.55, -15.252], [-2.122, 4.154, -15.238], [-2.489, 8.855, -15.202], [2.595, 6.572, -15.212], [-3.897, 6.523, -15.168], [0.809, 8.874, -15.184], [-2.618, 11.258, -13.191], [-5.959, 11.343, -13.039], [-0.44, 4.174, -13.046], [-7.352, 8.986, -13.058], [0.879, 6.554, -12.917], [-5.522, 6.53, -12.82], [-3.732, 4.108, -12.809], [-0.857, 8.875, -12.809], [-1.876, 1.786, -12.776], [-4.108, 8.915, -12.769], [-2.293, 6.472, -12.756], [-4.355, 13.614, -12.78], [-4.259, 11.102, -11.15], [2.536, 6.755, -10.963], [-7.018, 7.527, -10.907], [0.804, 9.316, -10.835], [-4.06, 5.847, -10.812], [-2.383, 8.309, -10.766], [1.216, 3.586, -10.59], [-1.567, 4.364, -10.484], [-1.523, 10.942, -10.464], [-2.18, 7.237, -8.146], [-6.578, 7.072, -8.198], [2.09, 4.193, -8.164], [2.135, 6.836, -8.167], [-2.123, 11.507, -8.013], [-2.09, 4.575, -7.959], [0.088, 10.628, -6.857], [0.062, 7.974, -6.971], [-4.364, 10.594, -6.875], [-4.412, 7.953, -6.95], [-0.016, 3.431, -6.789], [-0.083, 0.789, -6.967], [0.0, 7.088, -4.391], [0.0, 4.424, -4.391], [-4.346, 7.088, -4.391], [-4.346, 4.424, -4.391], [-4.346, 14.177, -4.391], [-4.346, 11.513, -4.391], [-2.173, 3.544, -3.136], [2.173, 7.968, -3.136], [-2.173, 10.633, -3.136], [-2.173, 7.968, -3.136], [-6.519, 10.633, -3.136], [-6.519, 7.968, -3.136], [2.173, 7.088, -0.627], [2.173, 4.424, -0.627], [-2.173, 7.088, -0.627], [-2.173, 4.424, -0.627], [-6.519, 7.088, -0.627], [-2.173, 11.513, -0.627], [0.0, 3.544, 0.627], [0.0, 0.879, 0.627], [0.0, 10.633, 0.627], [0.0, 7.968, 0.627], [-4.346, 10.633, 0.627], [-4.346, 7.968, 0.627], [-4.346, 14.177, 3.136], [-4.346, 11.513, 3.136], [0.0, 7.088, 3.136], [0.0, 4.424, 3.136], [-4.346, 7.088, 3.136], [-4.346, 4.424, 3.136], [-6.519, 10.633, 4.391], [-6.519, 7.968, 4.391], [-2.173, 3.544, 4.391], [2.173, 7.968, 4.391], [-2.173, 10.633, 4.391], [-2.173, 7.968, 4.391], [-6.561, 6.98, 6.793], [-2.234, 11.438, 6.992], [2.215, 7.062, 6.901], [2.211, 4.414, 6.971], [-2.167, 6.99, 6.795], [-2.208, 4.35, 6.938], [-4.362, 7.863, 7.971], [0.076, 0.937, 8.084], [-0.051, 7.877, 8.094], [-4.388, 3.438, 8.143], [0.008, 3.587, 8.158], [-4.383, 10.529, 8.322], [-7.466, 7.391, 10.354], [-4.265, 7.061, 10.426], [-0.813, 7.272, 10.51], [-3.942, 4.056, 10.814], [-2.661, 9.68, 10.805], [-6.153, 9.687, 10.802], [-4.631, 12.332, 10.839], [-0.453, 4.227, 10.841], [2.188, 8.061, 11.096], [-2.214, 3.282, 12.659], [-4.42, 10.342, 12.67], [2.39, 5.716, 12.783], [-1.148, 10.38, 12.781], [1.013, 3.287, 12.781], [-2.622, 7.979, 12.832], [-2.914, 12.701, 12.83], [-5.87, 7.942, 12.834], [-4.05, 5.656, 12.912], [-0.847, 5.7, 12.99], [-0.394, 0.894, 12.979], [0.56, 8.036, 13.06], [-4.602, 12.69, 15.102], [-6.038, 10.36, 15.133], [-2.811, 10.359, 15.16], [-0.625, 3.287, 15.182], [-3.854, 3.294, 15.2], [2.3, 8.012, 15.203], [-4.245, 8.008, 15.207], [-7.473, 7.993, 15.215], [0.84, 5.623, 15.232], [-5.688, 5.614, 15.228], [-2.437, 5.636, 15.264], [-1.019, 8.036, 15.303], [-2.615, 8.018, 17.576], [-4.052, 5.625, 17.575], [-1.158, 10.37, 17.566], [-4.424, 10.376, 17.525], [-5.87, 8.004, 17.541], [-2.978, 12.72, 17.546], [2.474, 5.626, 17.542], [1.021, 3.278, 17.55], [-0.426, 0.911, 17.555], [0.67, 8.004, 17.592], [-0.782, 5.635, 17.583], [-2.231, 3.268, 17.572], [-4.233, 8.014, 19.914], [-5.674, 5.633, 19.922], [-2.781, 10.38, 19.921], [-6.04, 10.38, 19.911], [-7.499, 8.011, 19.902], [-4.591, 12.719, 19.942], [0.843, 5.628, 19.944], [-0.611, 3.284, 19.955], [2.301, 7.987, 19.958], [-0.968, 8.003, 19.923], [-2.414, 5.63, 19.956], [-3.858, 3.268, 19.94]]}, "structure_relaxed_in_r2scan": {"lattice_angstrom": [[4.346, 7.089, 0.0], [-8.692, 7.089, 0.0], [1.668, -3.249, 37.459]], "species": ["Nb", "Nb", "Nb", "Nb", "Nb", "Nb", "Nb", "Nb", "Nb", "Nb", "Nb", "Nb", "Nb", "Nb", "Nb", "Nb", "Nb", "Nb", "Nb", "Nb", "Nb", "Nb", "Nb", "Nb", "Se", "Se", "Se", "Se", "Se", "Se", "Cd", "Cd", "Cd", "Cd", "Cd", "Se", "Cd", "Se", "Se", "Cd", "Se", "Cd", "Se", "Cd", "Se", "Cd", "Se", "Cd", "Se", "Cd", "Se", "Cd", "Se", "Cd", "Se", "Cd", "Se", "Cd", "Se", "Cd", "Se", "Cd", "Se", "Cd", "Se", "Cd", "Se", "Cd", "Se", "Cd", "Se", "Cd", "Se", "Cd", "Se", "Cd", "Se", "Cd", "Se", "Cd", "Se", "Cd", "Se", "Cd", "Se", "Cd", "Se", "Se", "Se", "Se", "Cd", "Cd", "Cd", "Cd", "Cd", "Cd", "Se", "Se", "Se", "Se", "Se", "Se", "Nb", "Nb", "Nb", "Nb", "Nb", "Nb", "Nb", "Nb", "Nb", "Nb", "Nb", "Nb", "Nb", "Nb", "Nb", "Nb", "Nb", "Nb", "Nb", "Nb", "Nb", "Nb", "Nb", "Nb", "Nb", "Nb", "Nb", "Nb", "Nb", "Nb", "Nb", "Nb", "Nb", "Nb", "Nb", "Nb", "Nb", "Nb", "Nb", "Nb", "Nb", "Nb", "Nb", "Nb", "Nb", "Nb", "Nb", "Nb"], "cartesian_positions_angstrom": [[1.144, 4.208, -15.332], [-0.972, 11.25, -15.264], [-4.286, 11.26, -15.291], [-0.291, 1.81, -15.257], [-5.717, 8.889, -15.272], [-7.172, 6.552, -15.256], [-0.671, 6.548, -15.248], [-2.13, 4.152, -15.245], [-2.474, 8.863, -15.208], [2.603, 6.561, -15.219], [-3.901, 6.52, -15.193], [0.811, 8.882, -15.201], [-2.6, 11.262, -13.154], [-5.964, 11.339, -13.047], [-0.47, 4.185, -13.028], [-7.361, 9.013, -13.022], [0.87, 6.496, -12.913], [-5.515, 6.535, -12.826], [-3.737, 4.102, -12.8], [-0.86, 8.858, -12.812], [-1.867, 1.79, -12.782], [-4.116, 8.898, -12.808], [-2.296, 6.434, -12.786], [-4.322, 13.64, -12.821], [-4.266, 11.058, -11.146], [2.552, 6.739, -10.994], [-6.99, 7.558, -10.896], [0.791, 9.3, -10.83], [-4.069, 5.84, -10.811], [-2.398, 8.259, -10.788], [1.167, 3.624, -10.578], [-1.61, 4.313, -10.459], [-1.518, 10.919, -10.456], [-2.184, 7.256, -8.192], [-6.564, 7.072, -8.22], [2.091, 4.23, -8.142], [2.139, 6.879, -8.227], [-2.131, 11.512, -7.982], [-2.096, 4.6, -7.905], [0.086, 10.616, -6.878], [0.063, 7.966, -6.96], [-4.372, 10.598, -6.9], [-4.41, 7.959, -6.937], [-0.014, 3.432, -6.812], [-0.079, 0.786, -6.963], [0.0, 7.088, -4.391], [0.0, 4.424, -4.391], [-4.346, 7.088, -4.391], [-4.346, 4.424, -4.391], [-4.346, 14.177, -4.391], [-4.346, 11.513, -4.391], [-2.173, 3.544, -3.136], [2.173, 7.968, -3.136], [-2.173, 10.633, -3.136], [-2.173, 7.968, -3.136], [-6.519, 10.633, -3.136], [-6.519, 7.968, -3.136], [2.173, 7.088, -0.627], [2.173, 4.424, -0.627], [-2.173, 7.088, -0.627], [-2.173, 4.424, -0.627], [-6.519, 7.088, -0.627], [-2.173, 11.513, -0.627], [0.0, 3.544, 0.627], [0.0, 0.879, 0.627], [0.0, 10.633, 0.627], [0.0, 7.968, 0.627], [-4.346, 10.633, 0.627], [-4.346, 7.968, 0.627], [-4.346, 14.177, 3.136], [-4.346, 11.513, 3.136], [0.0, 7.088, 3.136], [0.0, 4.424, 3.136], [-4.346, 7.088, 3.136], [-4.346, 4.424, 3.136], [-6.519, 10.633, 4.391], [-6.519, 7.968, 4.391], [-2.173, 3.544, 4.391], [2.173, 7.968, 4.391], [-2.173, 10.633, 4.391], [-2.173, 7.968, 4.391], [-6.572, 6.968, 6.804], [-2.237, 11.419, 6.986], [2.237, 7.046, 6.931], [2.233, 4.394, 6.978], [-2.141, 6.967, 6.806], [-2.173, 4.327, 6.934], [-4.351, 7.853, 7.918], [0.084, 0.896, 8.108], [-0.034, 7.886, 8.066], [-4.373, 3.45, 8.159], [0.039, 3.543, 8.206], [-4.371, 10.494, 8.379], [-7.308, 7.308, 10.349], [-4.216, 7.068, 10.402], [-0.883, 7.296, 10.488], [-3.938, 4.049, 10.806], [-2.691, 9.782, 10.816], [-6.156, 9.73, 10.842], [-4.697, 12.419, 10.992], [-0.453, 4.222, 10.837], [2.174, 8.095, 11.119], [-2.225, 3.297, 12.724], [-4.427, 10.346, 12.774], [2.341, 5.678, 12.916], [-1.128, 10.372, 12.78], [0.988, 3.288, 12.795], [-2.64, 8.017, 12.82], [-2.894, 12.732, 12.874], [-5.829, 7.95, 12.834], [-4.008, 5.653, 12.868], [-0.885, 5.721, 12.932], [-0.373, 0.907, 12.96], [0.532, 8.016, 13.062], [-4.616, 12.71, 15.151], [-6.06, 10.355, 15.165], [-2.807, 10.369, 15.186], [-0.637, 3.294, 15.19], [-3.862, 3.296, 15.204], [2.298, 8.02, 15.233], [-4.258, 8.009, 15.195], [-7.488, 7.994, 15.205], [0.814, 5.639, 15.252], [-5.684, 5.618, 15.202], [-2.435, 5.652, 15.232], [-1.032, 8.023, 15.294], [-2.62, 8.03, 17.528], [-4.069, 5.626, 17.49], [-1.16, 10.384, 17.513], [-4.432, 10.381, 17.515], [-5.887, 8.007, 17.481], [-2.993, 12.722, 17.506], [2.467, 5.631, 17.543], [1.01, 3.28, 17.506], [-0.438, 0.919, 17.536], [0.666, 8.014, 17.577], [-0.781, 5.646, 17.533], [-2.242, 3.272, 17.549], [-4.231, 8.014, 19.853], [-5.672, 5.64, 19.87], [-2.798, 10.389, 19.878], [-6.051, 10.374, 19.877], [-7.491, 8.01, 19.86], [-4.593, 12.722, 19.909], [0.822, 5.628, 19.933], [-0.62, 3.294, 19.917], [2.273, 7.987, 19.927], [-0.994, 8.017, 19.91], [-2.434, 5.638, 19.894], [-3.871, 3.289, 19.912]]}}], "notes_on_the_results": {"notes": ["in cells 1, 2 and 3 the two interfaces together are rich in the semiconductor's anions, as the search could choose among a face's endings and add atoms; a real contact with fewer to draw on could have another barrier", "at electron barriers under 0.16 eV the Fermi level is inside r²SCAN's own conduction band, whose electrons may hold the barrier up", "a negative interface energy may mean that the two crystals gain by reacting, or may come from where a free chemical potential was put in its range. The barrier is that of the arrangements found, and another search could give a different one", "the search could add or remove atoms at the chemical potentials given, as if from a reservoir, and the interface energy includes what that gained; had the two crystals been their only source, with pure elements left over, the same cells would give 0.55 J/m², or less if those elements reacted in turn", "the calculated gap is 0.2 to 0.4 eV narrower than the measured one"]}, "run_times": ["structure search with the learned potential PET-MAD, 3 runs (101 to 150 atoms): 517 to 758 s each on 16 vCPUs (AMD EPYC, Intel Xeon).", "r²SCAN relaxation in our DFT code, 3 runs (101 to 150 atoms): 291 to 828 s each on 16 vCPUs (AMD EPYC, Intel Xeon).", "r²SCAN single point in our DFT code (101 atoms): 895 s on 16 vCPUs (Intel Xeon).", "r²SCAN single point in our DFT code (148 atoms): 253 s on 16 vCPUs (AMD EPYC).", "r²SCAN single point in our DFT code (150 atoms): 147 s on 60 vCPUs (AMD EPYC)."]}